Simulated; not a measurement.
{"formula": "AsSe2", "space_group": "C2", "property": "electric field gradients and quadrupole couplings", "method": {"name": "r²SCAN+rVV10", "program": "dft", "known_error": "In our tests on 74 crystals, 83 quadrupole couplings of various elements lay typically 10% from the measured ones, and within 25% four times in five, though small ones can be far off."}, "notes": ["The gradients are for atoms at rest. Vzz is the tensor's principal value of largest size. A coupling is the size of eQVzz/h, for the isotope's tabulated quadrupole moment Q (Stone, IAEA, INDC(NDS)-0833, 2021). A site's number counts its element's sites in the structure's order.", "The remaining notes are on the crystal's structure and ground state.", "The gap in r²SCAN+rVV10 is typically 20 to 30% too narrow, by our tests."], "values": {"sites": {"As1": {"Vzz_1e21_V_per_m2": -13.8, "asymmetry": 0.29, "Vzz_axis": "at 43° to its shortest bond (to Se)", "isotope": "75As", "quadrupole_coupling_size_MHz": 103, "highest_NQR_line_MHz": 52.5}, "As2": {"Vzz_1e21_V_per_m2": -13.9, "asymmetry": 0.16, "Vzz_axis": "at 43° to its shortest bond (to Se)", "isotope": "75As", "quadrupole_coupling_size_MHz": 105, "highest_NQR_line_MHz": 52.7}, "Se1": {"Vzz_1e21_V_per_m2": -47.1, "asymmetry": 0.72}, "Se2": {"Vzz_1e21_V_per_m2": -47.6, "asymmetry": 0.7}, "Se3": {"Vzz_1e21_V_per_m2": -38.3, "asymmetry": 0.56}, "Se4": {"Vzz_1e21_V_per_m2": -37.7, "asymmetry": 0.6}}}, "structure": {"cell": {"a": 15.448, "b": 4.166, "c": 11.925, "beta": 124.08}, "sites": [["As", "4c", 0.1323, 0, 0.4404], ["As", "4c", 0.184, 0.9137, 0.059], ["Se", "4c", 0.0332, 0.2793, 0.9319], ["Se", "4c", 0.0916, 0.3678, 0.5662], ["Se", "4c", 0.1681, 0.7929, 0.8516], ["Se", "4c", 0.2039, 0.3793, 0.3513]], "relaxed_in": "r²SCAN+rVV10", "starting_structure": "a calculated one from the Alexandria database"}, "ground_state": {"method": "r²SCAN+rVV10", "program": "dft", "energy_above_hull_meV_per_atom": 15, "magnetic_order": "none"}, "notes_on_the_results": {"notes": ["By Löwdin's projections, As1's p orbital along the axis of Vzz holds 1.09 electrons, and the two across it 0.87 each on average; As2's p orbital along the axis of Vzz holds 1.10 electrons, and the two across it 0.87 each on average. These counts move charge from anions to cations, so they compare only between sites with like neighbours, and to about 0.03 electron. They can explain a change of tens of percent in a gradient, but no smaller one."]}, "run_times": {"this_property": ["r²SCAN+rVV10 single point with electric field gradients (12 atoms, 120 k-points): 11 s on 16 vCPUs (AMD EPYC).", "r²SCAN+rVV10 single point (12 atoms, 120 k-points): 28 s on 16 vCPUs (AMD EPYC).", "Together these used 10 vCPU-minutes."]}}